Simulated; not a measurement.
{"material": "amorphous Sb₃₀Ge₆Se₅₇Te₇", "family": "selector and phase-change alloys", "design": {"base": "Se", "second": "Te", "second_percent": 7, "third": "Sb", "third_percent": 30, "fourth": "Ge", "fourth_percent": 6}, "nominal_atomic_percent": {"Ge": 6.0, "Sb": 30.0, "Se": 57.0, "Te": 7.0}, "method": "One cell of this glass, which learned potentials quenched from the melt and DFT then relaxed. One cell's values scatter about the glass's. The melts were cooled under a load, which was chosen to bring six trial glasses near their measured densities. So fast a quench leaves more disorder than a real glass has, and the composition may really crystallise or unmix. VASP then calculated the cells in r²SCAN+rVV10 at one k-point, without spin. A cell counts as relaxed if no force is over 0.15 eV/Å. A learned potential proposes how the ions follow a strain or a field, and directions in which it slides are pinned. That can leave one cell's modulus a fifth too high. The moduli are Voigt's averages, an upper bound. Neighbours are counted within 0.4 Å of the sum of their covalent radii but not across four-membered rings, and their means are over the atoms. The mean bond length averages each kind of bond's median. The formation energy is from the elements' crystals and molecules, whose runs had their own cutoff and k-meshes, with no correction. The electrons' responses are plain r²SCAN's. The spectrum is of independent electrons on a finer mesh, with the empty bands raised by HSE06's shift. Tauc's line is fitted where α is 100,000 to 400,000 per cm. The index is at 1550 nm, from that spectrum alone. The index leaves out the defects' absorption, below the Tauc gap or under 0.25 eV in r²SCAN. A nearly gapless cell's index can be a fifth from the others'.", "check_against_measurements": {"summary": "Against measurements on chalcogenide films and glasses, this method's mean error, and its root-mean-square error in a change, were: density 3% low and 4% (32 cases, and 1 with no value); Young's modulus 14% low and 20% (32 cases); index 7% high and 11% (18 cases); dielectric constant κ 4% high and 24% (8 cases, and 2 with no value); Tauc gap 22% low and 29% (27 cases). Over amorphous materials of all sorts, they were 1% high and 2% for 50 bond lengths, and 1% high and 13% for 53 coordination numbers. Between like materials the Tauc gap did no better than predicting no change. There were too few cases to judge dielectric constant κ. No formation energy or thermal conductivity was compared.", "properties": {"density": {"bar": "met", "least_change_taken_as_resolved": "10%"}, "Young's modulus": {"bar": "missed, with an error in a change of 20%, against a bar of 13% and 44% for predicting no change", "least_change_taken_as_resolved": "22%"}, "refractive index": {"bar": "missed, with an error in a change of 11%, against a bar of 3.5% and 22% for predicting no change", "least_change_taken_as_resolved": "13%"}, "mean bond length": {"bar": "missed, with an error in a change of 2.7% among films, against a bar of 2% and 22% for predicting no change", "least_change_taken_as_resolved": "4%"}, "mean coordination number": {"bar": "missed, with an error in a change of 13% (15% among films), against a bar of 10% and 69% for predicting no change", "least_change_taken_as_resolved": "17%"}}, "failed": {"Tauc gap, between like materials": "an error in a change of 29%, against a bar of 9% and 24% for predicting no change"}}, "atoms_in_the_cell": {"Ge": 6, "Sb": 30, "Se": 57, "Te": 7}, "density_g_per_cm3": 5.007, "youngs_modulus_gpa": 16.589, "mean_coordination": 2.6, "mean_bond_length_angstrom": 2.613, "formation_energy_ev_per_atom": -0.16, "static_dielectric_constant": 22.988, "refractive_index": 3.18, "tauc_gap_ev": 1.355, "bulk_modulus_gpa": 14.385, "shear_modulus_gpa": 6.342, "electronic_dielectric_constant": 9.508, "hse06_gap_between_levels_at_gamma_ev": 1.261, "failures": [], "structure_from_the_learned_potential": {"cubic_cell_side_angstrom": 14.458, "positions_angstrom": {"Ge": [[6.078, 12.669, 6.631], [13.567, 6.484, 7.551], [3.816, 11.191, 4.518], [11.461, 0.273, 3.86], [13.891, 8.039, 2.181], [8.816, 5.02, 12.668]], "Sb": [[13.569, 1.546, 6.317], [11.286, 4.426, 5.879], [4.151, 0.766, 2.615], [2.493, 7.837, 13.471], [7.575, 4.917, 9.025], [2.152, 3.54, 9.042], [10.886, 0.827, 9.673], [5.922, 8.048, 3.181], [11.145, 6.043, 10.261], [7.464, 4.578, 4.748], [2.134, 7.723, 4.615], [9.478, 7.165, 3.388], [2.49, 3.174, 4.794], [7.124, 2.826, 0.81], [4.71, 10.52, 13.809], [8.198, 9.665, 0.29], [9.782, 13.12, 6.423], [11.101, 11.85, 11.373], [4.68, 2.517, 11.613], [1.379, 4.357, 13.296], [4.88, 11.796, 9.824], [12.298, 5.558, 13.728], [8.983, 14.139, 1.529], [10.996, 9.267, 7.887], [14.347, 1.153, 11.303], [0.95, 13.045, 13.446], [7.758, 13.198, 12.258], [12.45, 10.571, 0.188], [1.169, 11.582, 2.436], [1.983, 8.91, 9.516]], "Se": [[2.891, 12.925, 0.65], [9.79, 4.28, 3.565], [3.136, 5.858, 0.37], [13.082, 8.094, 9.281], [3.525, 4.781, 11.066], [6.648, 11.807, 0.533], [7.339, 1.121, 2.917], [0.683, 6.24, 2.963], [9.635, 6.751, 8.309], [6.557, 4.638, 13.016], [11.122, 1.18, 1.715], [5.627, 8.262, 0.428], [9.433, 7.206, 12.158], [13.848, 4.122, 0.653], [5.948, 12.081, 4.318], [4.483, 8.187, 8.996], [7.554, 14.452, 6.345], [8.791, 10.543, 6.233], [0.775, 1.159, 13.719], [3.239, 9.841, 2.657], [13.69, 14.236, 4.388], [4.504, 3.848, 7.727], [13.47, 3.545, 4.673], [10.507, 1.385, 5.705], [10.069, 11.648, 14.163], [4.82, 2.035, 4.793], [4.595, 2.625, 0.788], [10.207, 4.056, 14.312], [8.551, 14.224, 9.873], [4.17, 6.199, 4.029], [12.602, 13.047, 9.353], [0.611, 6.621, 12.179], [1.716, 1.54, 6.706], [7.423, 6.181, 2.035], [8.342, 0.979, 13.568], [13.124, 10.423, 12.114], [0.662, 9.259, 0.47], [9.415, 3.79, 10.583], [9.799, 10.032, 10.078], [5.239, 13.624, 11.699], [8.616, 9.715, 2.845], [14.143, 3.676, 11.135], [3.852, 9.758, 6.405], [2.167, 12.845, 4.618], [8.422, 3.506, 7.022], [11.724, 0.701, 12.061], [11.796, 7.402, 1.138], [7.111, 10.854, 7.85], [13.437, 12.958, 0.698], [10.257, 12.667, 3.873], [12.777, 4.405, 8.343], [7.815, 7.104, 5.484], [2.765, 1.278, 10.234], [1.742, 1.841, 2.698], [4.187, 13.413, 7.805], [2.639, 11.14, 10.907], [6.404, 9.829, 11.86]], "Te": [[1.411, 10.411, 7.169], [13.369, 9.997, 3.778], [12.194, 7.163, 5.417], [5.292, 7.508, 11.292], [1.67, 6.319, 7.244], [6.043, 2.321, 9.099], [12.739, 11.636, 7.224]]}}, "structure_relaxed_by_dft": {"cubic_cell_side_angstrom": 14.651, "positions_angstrom": {"Ge": [[6.303, 12.802, 6.782], [13.747, 6.609, 7.464], [3.93, 11.379, 4.705], [11.692, 0.298, 3.947], [14.016, 7.836, 2.121], [9.019, 4.977, 12.648]], "Sb": [[13.889, 1.598, 6.4], [11.322, 4.106, 5.659], [4.346, 0.774, 2.637], [2.479, 7.951, 13.742], [7.738, 4.97, 9.028], [2.209, 3.668, 9.182], [10.939, 0.726, 9.716], [5.927, 8.163, 3.283], [11.417, 5.939, 10.216], [7.545, 4.691, 4.693], [2.071, 7.793, 4.545], [9.497, 7.307, 3.332], [2.658, 3.164, 4.85], [7.248, 2.901, 0.806], [4.759, 10.721, 14.204], [8.261, 9.773, 0.315], [10.032, 13.08, 6.496], [11.253, 11.97, 11.706], [4.773, 2.641, 11.68], [1.44, 4.401, 13.395], [5.045, 12.156, 10.019], [12.488, 5.578, 13.746], [9.167, 14.408, 1.536], [11.192, 9.363, 8.248], [14.466, 1.236, 11.326], [0.611, 13.154, 13.712], [7.921, 13.465, 12.462], [12.536, 10.556, 0.274], [1.29, 11.878, 2.649], [1.863, 9.61, 9.98]], "Se": [[2.539, 13.22, 0.818], [9.844, 4.342, 3.427], [3.172, 5.908, 0.314], [13.307, 8.039, 9.391], [3.59, 4.889, 11.164], [6.808, 11.98, 0.565], [7.501, 1.149, 2.92], [0.64, 6.121, 3.043], [9.897, 6.766, 8.293], [6.764, 4.613, 13.112], [11.325, 1.257, 1.822], [5.573, 8.443, 0.533], [9.623, 7.156, 12.133], [14.056, 4.162, 0.489], [6.107, 12.2, 4.482], [4.185, 8.567, 9.342], [7.887, 14.526, 6.525], [8.924, 10.66, 6.359], [0.548, 1.08, 13.794], [3.382, 10.221, 2.7], [13.889, 14.368, 4.557], [4.546, 3.971, 7.771], [13.662, 3.485, 4.607], [10.678, 1.471, 5.779], [10.157, 11.666, 14.399], [4.981, 2.017, 4.83], [4.732, 2.606, 0.732], [10.458, 3.981, 14.242], [8.555, 14.478, 10.087], [4.182, 6.321, 4.076], [12.728, 13.205, 9.661], [0.704, 6.694, 12.32], [1.801, 1.588, 6.802], [7.378, 6.315, 2.056], [8.565, 1.035, 13.798], [13.23, 10.427, 12.401], [0.593, 9.305, 0.668], [9.579, 3.768, 10.518], [9.934, 10.185, 10.381], [5.423, 13.988, 11.905], [8.722, 9.856, 2.881], [14.312, 3.763, 11.2], [3.834, 9.8, 6.464], [2.353, 13.124, 4.753], [8.462, 3.568, 6.956], [11.857, 0.825, 12.082], [11.922, 7.277, 1.103], [7.285, 10.994, 8.037], [13.361, 12.998, 0.792], [10.488, 12.864, 3.921], [12.998, 4.51, 8.207], [7.901, 7.226, 5.483], [2.801, 1.402, 10.336], [1.906, 1.8, 2.785], [4.414, 13.648, 7.922], [2.71, 11.851, 11.071], [6.36, 10.035, 12.17]], "Te": [[1.443, 10.676, 7.365], [13.37, 9.506, 4.051], [12.083, 7.532, 5.525], [5.239, 7.781, 11.518], [1.639, 6.434, 7.06], [6.092, 2.447, 9.114], [13.161, 11.622, 7.688]]}}, "run_times": ["melt and quench on a learned NEP in LAMMPS, and an anneal on PET-MAD-S 1.6, 6 runs (100 atoms): 987 to 1,271 s each on 4 vCPUs (AMD EPYC).", "r²SCAN+rVV10 relaxation in VASP, 6 runs (100 atoms): 699 to 1,761 s each on 16 vCPUs (AMD EPYC).", "r²SCAN response to a field in VASP, 3 runs (100 atoms): 1,419 to 2,995 s each on 16 vCPUs (AMD EPYC, Intel Xeon).", "r²SCAN+rVV10 force constants in VASP, 3 runs (100 atoms): 417 to 3,142 s each on 16 vCPUs (AMD EPYC).", "r²SCAN+rVV10 elastic constants in VASP, 6 runs (100 atoms): 839 to 1,267 s each on 16 vCPUs (AMD EPYC).", "HSE06 levels in VASP, 4 runs (100 atoms): 153 to 339 s each on 16 vCPUs (AMD EPYC, Intel Xeon).", "r²SCAN optical spectrum in VASP, 4 runs (100 atoms): 581 to 769 s each on 16 vCPUs (AMD EPYC).", "r²SCAN response to a field in VASP, with no result: 136 s on 16 vCPUs (AMD EPYC)."]}